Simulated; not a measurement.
{"formula": "BaPo(BO3)2", "space_group": "R-3", "property": "orbital make-up of the electronic states", "method": {"name": "r²SCAN, with Löwdin's projections of the states", "program": "our DFT code", "known_error": "In our tests on 61 crystals, our DFT code and VASP agreed within 0.05 eV on a centre and 1 point on a share nine times in ten, but another choice of orbitals often changes a share by 10 to 60% of itself, and typically moves a centre by 0.1 eV, or by 0.3 for an early metal's d and 0.7 for a metal's p."}, "notes": ["Our DFT code projects the states on free atoms' orbitals, made orthogonal by Löwdin's method, and our own script averages over energy, so counts and shares are approximate.", "A shell's centre is the mean energy of the middle 80% of its filled states, over all its element's atoms, and its marks are the means around their 10% and 90% points. Its count includes its share of the bonds, so a formally empty shell has one too.", "What a shell has below the lowest energy that is counted, as in the 2s bands of N, O and F, is left out, so its count can be short.", "Energies are from the valence-band top, and states are counted down to −12 eV, or −17 for Ba 5p. A shell may have gaps between its marks, so its centre is a mean and needn't be a level. Weight in a distant band can pull a mark far out, and the centre too.", "The shares of the highest filled and the lowest empty state are means over any states that are degenerate with them. Those within 0.3 eV can differ, since a flatter band nearby can outweigh that state.", "The rest of the states lies in shells that aren't named, such as most elements' outer s, or in no orbital, as between the atoms. Most metals' empty p shells aren't projected on, so their neighbours' counts and shares take in part of that weight.", "The empty d shell of Ba is projected on for the shares, and not for the counts.", "The d shell of Ba is wide enough to take in part of the neighbours' states, so its weight in the filled states can be too high.", "These states are calculated without spin–orbit coupling, which would split Ba 5p and Po 6p.", "The remaining notes are on the crystal's structure and ground state.", "Nearly all the compounds of Po from which the hull is built are copies of like elements' compounds, so a missing competing phase is likelier than usual.", "Without spin–orbit coupling, the gap in r²SCAN of a compound of Pb, Bi or Po can be far wider than the real one, as it is in PbTe and Bi₂Te₃.", "With spin–orbit coupling a gap in r²SCAN is usually too narrow, so it needn't be nearer the real one than the gap without."], "structure": {"cell": {"a": 5.2, "c": 18.345}, "sites": [["Ba", "3a", 0, 0, 0], ["B", "6c", 0, 0, 0.2374], ["Po", "3b", 0, 0, 0.5], ["O", "18f", 0.0468, 0.2852, 0.24]], "relaxed_in": "r²SCAN", "starting_structure": "a guess, made by putting other elements into another crystal's structure, with its cell estimated from like compounds, by learned potentials and a fit to DFT's volumes"}, "values": {"filled_shells": {"Ba 5p": {"electrons_per_atom": 5.9, "centre_eV": -10.8, "lower_mark_eV": -10.9, "upper_mark_eV": -9.8}, "B 2p": {"electrons_per_atom": 1.0, "centre_eV": -4.57, "lower_mark_eV": -6.2, "upper_mark_eV": -2.9}, "Po 6p": {"electrons_per_atom": 1.6, "centre_eV": -5.47, "lower_mark_eV": -7.1, "upper_mark_eV": -2.4}, "O 2p": {"electrons_per_atom": 5.0, "centre_eV": -3.03, "lower_mark_eV": -6.2, "upper_mark_eV": -0.9}}, "shares_within_0.3_eV_of_the_valence_band_top_percent": {"O 2p": 83, "Ba 5d": 1, "B 2p": 1, "the rest": 15}, "shares_within_0.3_eV_of_the_conduction_band_bottom_percent": {"Po 6p": 54, "Ba 5d": 12, "O 2p": 11, "B 2p": 8, "the rest": 15}, "shares_of_the_highest_filled_state_percent": {"O 2p": 85, "B 2p": 1, "the rest": 14}, "shares_of_the_lowest_empty_state_percent": {"Po 6p": 52, "Ba 5d": 16, "O 2p": 9, "B 2p": 8, "the rest": 16}}, "ground_state": {"method": "r²SCAN", "program": "our DFT code", "energy_above_hull_meV_per_atom": 20, "magnetic_order": "none"}, "notes_on_the_results": {"notes": ["The highest energy at which Ba 5p holds most of the states is −10.70 eV, and the next band begins 3.20 eV above that."]}, "run_times": {"this_property": ["Our DFT code, r²SCAN single point with density of states, 2 runs (10 atoms, 6×6×6 k-mesh, 13×13×13 k-mesh for the density of states): 21 to 23 s each on 16 vCPUs (Intel Xeon).", "Of these, the runs added for the analysis of the shells (methods run: r²SCAN) used 5.6 vCPU-minutes.", "Of these, the runs added for the analysis of the band edges (methods run: r²SCAN) used 6.1 vCPU-minutes.", "A calculation may also rest on runs that weren't added for it."]}}